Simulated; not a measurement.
{"material": "amorphous SiO₂/largely crystalline HfO₂ with an oxide layer of 75% B and 25% Ce", "family": "dipole layers between amorphous silica and largely crystalline hafnia", "design": {"dopant": "B", "codopant": "Ce", "share": 25}, "added_cations_1e14_per_cm2": {"B": 5.44, "Ce": 1.81}, "method": "Learned potentials made this structure. NEP89 quenched the two films, and PET-MAD relaxed them, and then, with every mass set to 25 u, melted the middle of the stack at 5000 K, held it at 3200 K for 4.5 ps, cooled it to 1400 K in 9 ps and then to 100 K, and relaxed it. r²SCAN at 500 eV (PAW, Γ point, dipole correction) then relaxed it for up to 12 steps, towards 0.12 eV/Å. Atoms tagged 0 stayed where the potentials put them, and those tagged 2 moved as one body. The undoped stacks' and crystalline oxides' values were calculated beforehand in the DFT code, with the same PAW files. A threshold shift is the vacuum step of a blank, which is the same stack with a layer of HfO₂, less this stack's.", "check_against_measurements": "This method missed its check: for six elements, differences between mean shifts were 0.32 V off, where 0.25 was allowed and predicting no change gives 0.44. That supports a large change's direction, and not its size. The other quantities are unchecked. No measured shift was compared for B. No measured shift was compared for Ce.", "limits": "There is no silicon channel, gate metal or fixed charge, and the layer was put at the interface by hand. The potentials have no explicit long-range electrostatics. PET-MAD's energies favour large dipoles more than r²SCAN's do, so it probably exaggerates differences between layers. The slab's free faces can set its gap. The melt's height is fixed by an assumed volume for each oxide, which the added thickness mostly repeats.", "note": "This is one small glass. Its step scatters from glass to glass by 0.6 to 1.2 V, depending on the layer, so only the mean of many is a prediction. A state's shares are as the DFT code divides it among the atoms, and another division would give other shares.", "zero_of_the_shifts": "The blank only adds HfO₂ to HfO₂, which should shift nothing, yet its vacuum step lies 0.26 ± 0.05 V from that of the stack with no layer, for an unknown cause. So the zero of these shifts is unsure by about that much, and those from the blank were mostly more negative than the measured ones.", "threshold_shift_of_all_cells_V": {"mean": -0.508, "standard_error": 0.073, "cells": 122, "mean_from_the_stack_with_no_layer": -0.241}, "r2SCAN": {"vacuum_step_hafnia_less_silica_eV": -1.441, "slab_gap_eV": 1.255, "highest_filled_state_shares": {"O": 0.94, "Si": 0.0, "Hf": 0.05, "B": 0.0, "Ce": 0.01}, "lowest_empty_state_shares": {"O": 0.03, "Si": 0.0, "Hf": 0.0, "B": 0.0, "Ce": 0.97}, "threshold_shift_V": -0.177, "largest_force_left_eV_per_angstrom": 0.165, "dopants": {"B": {"effective_coordination_number": 2.99, "oxygen_bond_angstrom": 1.371, "share_of_its_oxygens_on_Si": 0.29, "share_of_its_oxygens_on_Hf": 0.65}, "Ce": {"effective_coordination_number": 4.75, "oxygen_bond_angstrom": 2.24, "share_of_its_oxygens_on_Si": 0.64, "share_of_its_oxygens_on_Hf": 0.55}}, "Si_O_Si_bridges": 42, "oxygens_on_one_Si": 12, "O_O_bonds": 0}, "structure_from_the_learned_potentials": {"cell_angstrom": [10.5, 10.5, 29.0], "elements": "O O O O Si O Si O O O O O Si O O Si Si Si O Si Si O O O Si O Si O O Si O O O Si O O O O O Si Si O O Si O O O O O Si Si O O O O O O Si Si O Si O O O Si Si O O Si O O Si O O Hf Hf O O O O O O O O O Hf Hf O Hf O Hf Hf Hf Hf O O Hf O Hf O O O O O O O O Hf Hf O Hf Hf Hf O O O Hf O O O O O O Hf O Hf O O O O O O Hf Hf O O O Hf O O O O Hf Hf B O O B O O B O O O B Ce O Ce O O B O B O O", "tags": "101100001101111010111001000011101101111100010001011101000000111001010010112112121122211212111222212212111212222211222221211211111212212111122212111111111111111111111", "positions_angstrom": [[6.847, 7.92, 11.722], [8.443, 6.073, 7.845], [9.356, 4.451, 16.209], [5.532, 9.794, 14.807], [9.724, 2.888, 8.326], [2.887, 0.908, 8.03], [4.263, 3.494, 6.998], [10.034, 6.24, 5.835], [0.947, 9.302, 9.991], [2.627, 10.018, 11.913], [4.219, 4.968, 6.331], [8.101, 5.996, 10.433], [4.057, 1.717, 9.101], [6.324, 5.407, 12.29], [3.588, 5.745, 12.583], [7.697, 0.242, 5.856], [1.032, 3.296, 13.093], [8.454, 5.959, 6.211], [4.294, 1.053, 13.116], [3.064, 1.056, 12.078], [6.669, 6.465, 11.088], [3.634, 6.554, 8.193], [2.22, 6.694, 6.029], [2.916, 5.315, 10.382], [1.938, 1.7, 6.944], [7.77, 4.581, 5.621], [6.352, 8.117, 6.115], [4.83, 7.526, 5.971], [5.372, 6.488, 10.11], [5.693, 0.47, 13.723], [7.262, 4.0, 9.121], [3.028, 2.708, 6.242], [8.925, 8.749, 8.959], [8.488, 5.104, 9.127], [8.655, 2.882, 7.138], [8.768, 1.994, 9.402], [8.977, 9.502, 11.718], [6.481, 1.772, 14.341], [3.546, 1.536, 10.597], [7.167, 2.446, 9.7], [7.491, 9.409, 8.499], [9.236, 10.458, 5.412], [0.541, 7.594, 7.93], [1.932, 8.798, 11.168], [6.641, 9.567, 5.383], [3.904, 3.24, 8.59], [10.012, 4.357, 8.961], [6.914, 9.829, 9.953], [6.643, 8.289, 7.698], [3.771, 6.568, 9.796], [9.998, 8.872, 12.827], [3.08, 7.869, 10.507], [7.672, 0.173, 7.49], [0.864, 8.191, 12.236], [0.144, 10.117, 7.697], [0.609, 8.67, 5.528], [5.844, 3.1, 6.827], [0.024, 8.908, 8.778], [0.727, 7.261, 6.329], [7.322, 1.73, 5.303], [4.996, 5.492, 13.337], [1.802, 1.952, 12.542], [5.295, 6.695, 14.348], [1.306, 0.767, 5.772], [0.179, 10.134, 6.067], [7.362, 9.43, 11.479], [0.671, 2.4, 7.745], [9.157, 7.666, 13.48], [3.73, 6.478, 6.596], [7.495, 7.1, 5.569], [5.77, 1.664, 9.184], [7.357, 3.101, 6.21], [4.958, 7.16, 18.119], [2.156, 1.346, 19.186], [7.519, 7.018, 23.268], [1.361, 3.555, 19.575], [3.222, 8.34, 15.857], [8.666, 1.768, 23.696], [7.62, 5.279, 19.227], [8.993, 3.519, 21.883], [9.488, 0.361, 18.636], [10.431, 8.604, 20.097], [3.416, 5.264, 23.694], [1.019, 3.515, 21.69], [0.98, 8.767, 23.649], [0.912, 10.269, 19.374], [0.146, 3.025, 15.967], [8.668, 8.766, 23.696], [6.61, 3.646, 19.567], [6.267, 3.52, 21.684], [0.987, 6.834, 19.647], [3.959, 1.808, 18.244], [8.478, 9.254, 17.598], [7.519, 3.518, 23.27], [3.422, 8.771, 23.693], [6.226, 8.769, 23.638], [4.858, 8.77, 22.163], [6.616, 10.422, 12.49], [10.11, 8.768, 22.174], [3.421, 1.768, 23.692], [7.556, 8.843, 19.639], [3.738, 3.518, 21.875], [9.998, 1.22, 15.54], [7.424, 7.559, 17.409], [2.569, 8.918, 19.433], [3.742, 7.019, 21.883], [0.04, 7.041, 15.308], [4.858, 1.77, 22.163], [7.522, 0.017, 23.27], [0.977, 1.77, 23.651], [10.11, 1.769, 22.175], [2.272, 3.517, 23.273], [6.316, 10.481, 19.501], [0.503, 9.131, 17.602], [8.991, 7.021, 21.878], [6.222, 5.269, 23.64], [2.272, 7.018, 23.274], [6.268, 7.017, 21.682], [1.021, 7.021, 21.689], [7.192, 4.143, 15.376], [3.742, 0.021, 21.876], [10.402, 5.235, 19.975], [0.648, 3.248, 17.801], [2.276, 0.018, 23.275], [3.968, 1.972, 16.303], [6.633, 7.014, 19.285], [7.821, 1.797, 19.602], [10.219, 1.948, 20.072], [5.178, 1.741, 20.002], [0.974, 5.272, 23.642], [2.401, 5.451, 19.977], [8.664, 5.271, 23.693], [4.855, 5.268, 22.165], [3.743, 5.533, 18.365], [6.226, 1.771, 23.637], [4.937, 8.846, 20.069], [3.179, 3.585, 18.661], [5.222, 3.421, 15.83], [4.28, 4.992, 16.523], [8.994, 0.018, 21.884], [1.02, 0.017, 21.694], [6.269, 0.017, 21.684], [1.436, 7.882, 16.405], [10.106, 5.271, 22.169], [8.278, 4.947, 15.597], [8.312, 6.138, 14.923], [5.784, 3.089, 17.857], [2.688, 5.152, 11.722], [8.909, 9.616, 15.696], [1.884, 6.542, 17.776], [3.867, 9.282, 19.275], [10.397, 10.03, 13.904], [1.574, 4.501, 12.138], [5.027, 3.982, 13.871], [9.738, 10.474, 15.054], [5.317, 8.042, 15.956], [5.16, 5.202, 19.917], [7.585, 3.269, 13.188], [7.062, 2.552, 11.32], [1.488, 3.528, 14.638], [9.118, 1.431, 19.403], [6.935, 10.429, 17.628], [9.377, 6.953, 14.613], [4.349, 10.231, 18.395], [9.88, 3.228, 13.156]]}, "structure_after_r2SCAN": {"cell_angstrom": [10.5, 10.5, 29.0], "elements": "O O O O Si O Si O O O O O Si O O Si Si Si O Si Si O O O Si O Si O O Si O O O Si O O O O O Si Si O O Si O O O O O Si Si O O O O O O Si Si O Si O O O Si Si O O Si O O Si O O Hf Hf O O O O O O O O O Hf Hf O Hf O Hf Hf Hf Hf O O Hf O Hf O O O O O O O O Hf Hf O Hf Hf Hf O O O Hf O O O O O O Hf O Hf O O O O O O Hf Hf O O O Hf O O O O Hf Hf B O O B O O B O O O B Ce O Ce O O B O B O O", "tags": "101100001101111010111001000011101101111100010001011101000000111001010010112112121122211212111222212212111212222211222221211211111212212111122212111111111111111111111", "positions_angstrom": [[6.713, 7.827, 11.713], [8.443, 6.073, 7.845], [9.649, 4.155, 16.433], [5.536, 9.524, 14.662], [9.724, 2.888, 8.326], [2.887, 0.908, 8.03], [4.263, 3.494, 6.998], [10.034, 6.24, 5.835], [0.972, 9.268, 9.988], [2.655, 9.854, 11.917], [4.219, 4.968, 6.331], [8.115, 5.982, 10.437], [4.066, 1.7, 9.086], [6.401, 5.309, 12.315], [3.724, 5.433, 12.759], [7.697, 0.242, 5.856], [1.098, 3.078, 13.136], [8.454, 5.959, 6.211], [4.337, 0.904, 13.073], [3.099, 0.89, 12.038], [6.657, 6.357, 11.089], [3.634, 6.554, 8.193], [2.22, 6.694, 6.029], [2.972, 5.231, 10.51], [1.938, 1.7, 6.944], [7.77, 4.581, 5.621], [6.352, 8.117, 6.115], [4.83, 7.526, 5.971], [5.383, 6.316, 10.089], [5.722, 0.269, 13.659], [7.267, 3.993, 9.135], [3.028, 2.708, 6.242], [8.926, 8.75, 8.949], [8.492, 5.101, 9.121], [8.655, 2.882, 7.138], [8.775, 1.982, 9.396], [8.956, 9.18, 11.701], [6.544, 1.504, 14.342], [3.573, 1.412, 10.572], [7.178, 2.436, 9.703], [7.491, 9.409, 8.499], [9.236, 10.458, 5.412], [0.541, 7.594, 7.93], [1.942, 8.668, 11.133], [6.641, 9.567, 5.383], [3.904, 3.24, 8.59], [10.012, 4.357, 8.961], [6.904, 9.775, 9.955], [6.643, 8.289, 7.698], [3.784, 6.457, 9.8], [9.983, 8.503, 12.771], [3.111, 7.768, 10.489], [7.672, 0.173, 7.49], [0.881, 7.95, 12.129], [0.144, 10.117, 7.697], [0.609, 8.67, 5.528], [5.844, 3.1, 6.827], [0.024, 8.908, 8.778], [0.727, 7.261, 6.329], [7.322, 1.73, 5.303], [5.17, 5.283, 13.47], [1.831, 1.77, 12.491], [5.454, 6.422, 14.554], [1.306, 0.767, 5.772], [0.179, 10.134, 6.067], [7.354, 9.279, 11.446], [0.671, 2.4, 7.745], [9.224, 7.193, 13.358], [3.73, 6.478, 6.596], [7.495, 7.1, 5.569], [5.781, 1.659, 9.176], [7.357, 3.101, 6.21], [5.34, 6.389, 17.998], [2.405, 0.544, 19.11], [7.782, 6.174, 23.189], [1.637, 2.795, 19.512], [3.317, 7.922, 15.917], [8.93, 0.924, 23.616], [7.953, 4.368, 19.277], [9.256, 2.676, 21.804], [9.718, -0.497, 18.57], [10.672, 7.789, 20.032], [3.679, 4.421, 23.614], [1.282, 2.672, 21.611], [1.243, 7.924, 23.569], [1.144, 9.498, 19.367], [0.194, 2.534, 15.994], [8.931, 7.922, 23.617], [6.864, 2.802, 19.522], [6.53, 2.676, 21.604], [1.23, 6.035, 19.544], [4.185, 1.05, 18.159], [8.849, 8.315, 17.607], [7.782, 2.674, 23.19], [3.685, 7.928, 23.613], [6.489, 7.926, 23.558], [5.121, 7.926, 22.083], [6.685, 10.325, 12.439], [10.373, 7.925, 22.094], [3.684, 0.925, 23.613], [7.803, 8.015, 19.597], [4.001, 2.674, 21.796], [9.947, 0.762, 15.55], [8.024, 6.539, 17.477], [2.78, 8.143, 19.342], [4.006, 6.175, 21.804], [0.272, 6.455, 15.015], [5.121, 0.926, 22.083], [7.785, -0.827, 23.19], [1.24, 0.926, 23.571], [10.373, 0.926, 22.096], [2.535, 2.673, 23.194], [6.562, 9.623, 19.406], [0.639, 8.195, 17.574], [9.254, 6.178, 21.798], [6.485, 4.425, 23.561], [2.535, 6.174, 23.194], [6.532, 6.173, 21.602], [1.284, 6.177, 21.61], [7.546, 3.558, 15.542], [4.005, -0.823, 21.797], [10.689, 4.408, 19.893], [0.894, 2.459, 17.749], [2.539, -0.826, 23.195], [4.251, 1.268, 16.224], [6.983, 6.119, 19.204], [8.048, 0.927, 19.495], [10.459, 1.077, 19.996], [5.426, 0.89, 19.897], [1.237, 4.429, 23.562], [2.676, 4.699, 19.884], [8.927, 4.427, 23.613], [5.118, 4.424, 22.085], [4.025, 4.807, 18.273], [6.489, 0.927, 23.557], [5.133, 8.087, 19.983], [3.452, 2.821, 18.625], [5.508, 2.753, 15.826], [4.385, 4.219, 16.454], [9.258, -0.826, 21.804], [1.283, -0.826, 21.614], [6.532, -0.826, 21.604], [1.628, 7.099, 16.304], [10.369, 4.428, 22.089], [8.6, 4.432, 15.651], [8.642, 5.359, 14.612], [6.039, 2.33, 17.783], [2.785, 4.982, 11.85], [9.116, 9.015, 15.772], [2.162, 5.778, 17.668], [4.075, 8.505, 19.184], [10.34, 9.641, 13.867], [1.656, 4.342, 12.267], [5.434, 3.762, 13.94], [9.771, 9.987, 15.088], [5.428, 7.954, 16.076], [5.455, 4.4, 19.818], [7.675, 3.194, 13.211], [7.099, 2.52, 11.328], [1.538, 3.136, 14.701], [9.351, 0.571, 19.33], [7.044, 9.294, 17.488], [9.598, 6.345, 14.354], [4.55, 9.417, 18.249], [9.946, 3.016, 13.178]]}, "run_times": ["melt and quench of 2 cells with the learned potential PET-MAD, 64 runs (165 atoms): 2,127 to 4,550 s each on 4 vCPUs (AMD EPYC, Intel Xeon).", "r²SCAN relaxation, 126 runs (165 atoms): 375 to 9,217 s each on 16 vCPUs (AMD EPYC, Intel Xeon).", "HSE06 single point, 3 runs (165 atoms): 893 to 955 s each on 16 vCPUs (Intel Xeon).", "r²SCAN relaxation, with no result as it passed its time limit: 21,604 s on 16 vCPUs (Intel Xeon)."]}